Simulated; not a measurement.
{"formula": "BaTe", "space_group": "Fm-3m", "property": "point defect", "of": {"defect": "interstitial H"}, "method": {"name": "HSE06 supercell at one k-point, with the atoms held where r²SCAN+rVV10 left them after a search in PBEsol, and corrected for its size", "program": "VASP 6.6.1, with our DFT code for the band gap and the permittivities, and pydefect 0.10.1 for the correction", "known_error": "Hydrogen's levels were 0.09 eV from measured ones on average in eight semiconductors."}, "notes": ["Charges from +1 to −1 were calculated, in a supercell of 54 atoms whose images lie 14.9 Å apart. There, at one mean-value k-point, away from Γ, VASP relaxed nine defect structures with PBEsol, and then, with r²SCAN+rVV10, the best at each charge that the defect held. A relaxation stops, often at its first step in the second functional, once it is predicted to gain under 4 meV more in the first or 8 meV in the second, and that gain is counted. One that runs out of steps may have up to 50 meV left. The size correction (after Kumagai and Oba) uses a static permittivity of 11.1.", "Only the nearest neighbours are listed, so longer bonds may be left out.", "The remaining notes are on the crystal's structure and ground state.", "The gap in r²SCAN+rVV10 is typically 20 to 30% too narrow, by our tests.", "With spin–orbit coupling a gap in r²SCAN+rVV10 is usually too narrow, so it needn't be nearer the real one than the gap without."], "structure": {"cell": {"a": 7.016}, "sites": [["Ba", "4a", 0, 0, 0], ["Te", "4b", 0.5, 0.5, 0.5]], "relaxed_in": "r²SCAN+rVV10", "starting_structure": "a measured one from the Crystallography Open Database"}, "values": {"host_band_gap_eV": 2.3, "stable_charges": [1, -1], "transition_levels": [{"charges": "+1/-1", "above_valence_band_eV": 1.29, "below_conduction_band_eV": 1.01}]}, "ground_state": {"method": "r²SCAN+rVV10", "program": "our DFT code", "energy_above_hull_meV_per_atom": 0, "magnetic_order": "none"}, "notes_on_the_results": {"notes": ["VASP then ran HSE06 on three of the defect's structures and on the perfect cell, with the atoms held. Those are the states that were stable in r²SCAN or might become so, and the hybrid hasn't tested any other charge. The valence-band top is the perfect cell's highest level, moved by r²SCAN's step from its k-point to the true top, and the gap of 2.3 eV is HSE06's by our DFT code. These values leave out spin–orbit coupling, which narrows the ground state's gap by 0.26 eV.", "As the Fermi level rises through the gap, the defect's charge goes from +1 to −1. (+1/−1) lies 1.29 eV above the valence-band top and 1.01 eV below the conduction-band bottom. It takes more than one electron at once (negative U), and there the charge 0 lies 0.34 eV higher.", "Counting from the valence-band top, the study from r²SCAN+rVV10's energies, in the same gap, has (+1/−1) at 1.22 eV.", "At a charge of +1, it has 1 Te at 1.70 Å. At a charge of −1, it has 4 Ba at 2.74 to 2.77 Å and 4 Te at 3.26 Å."]}, "run_times": {"this_property": ["Our DFT code, r²SCAN single point, 2 runs (2 atoms): 5 s (5×5×5 k-mesh) and 5 s (432 k-points) on 4 vCPUs (AMD EPYC).", "Our DFT code, r²SCAN single point with band energies, 4 runs (2 atoms): from 3 s (5×5×5 k-mesh, bands at 12 k-points) to 5 s (6×6×6 k-mesh, bands at 4 k-points) on 4 vCPUs, summing to 16 s.", "Our DFT code, HSE06 single point with band energies (2 atoms, 5×5×5 k-mesh, bands at 1 k-point): 9 s on 16 vCPUs (AMD EPYC).", "Our DFT code, r²SCAN DFPT Γ-point phonons, permittivity and Born charges with their ground state (2 atoms, 6×6×6 k-mesh, further k-points of its own for the field's response): 11 s on 4 vCPUs (Intel Xeon 6975P-C).", "pydefect, finite-size charge corrections, 11 runs: 2 to 4 s each on 4 vCPUs, summing to 29 s.", "Its runs, timed or not, include those on the perfect crystal, and the semilocal search for the defect's structures."]}}